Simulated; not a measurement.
{"formula": "NaGe3As3", "space_group": "Pmc2_1", "property": "relaxed structure and formation energy", "method": {"name": "r²SCAN+rVV10", "program": "dft"}, "notes": ["A learned potential took the relaxation's first steps, and DFT finished it. No distortion of lower symmetry was looked for, except any that an order of spins or orbitals brings, so the crystal may be unstable against one.", "The hull is built from a list of measured and predicted phases of these elements, in the same method. Most of those were relaxed by a learned potential and then loosely by DFT, which in a few left the potential's cell as it was.", "A label such as Ge1 counts that element's sites, in the structure's order.", "The formation energy is relative to bcc Na, diamond Ge and grey As."], "caution": "Some of these results are doubtful; see the notes after them.", "values": {"formation_energy_eV_per_atom": -0.204, "energy_above_hull_meV_per_atom": 0, "cohesive_energy_eV_per_atom": 3.42, "band_gap_eV": 1.05, "gap_is_direct": false, "least_direct_gap_eV": 1.4, "density_g_per_cm3": 4.57, "volume_Å3_per_atom": 24.18, "magnetic_order": "none", "dimensions_of_bonding": 3, "is_polar": true, "nearest_neighbours_Å": {"Ge–As": 2.42, "Na–Ge": 3.0}, "neighbours": {"Na": "1 Ge at 3.00 Å, 5 As (2 at 3.01, 2 at 3.13 and 1 at 3.20 Å) and 2 Na at 3.77 Å [1 more Ge at 3.50 Å]", "Ge1": "2 As at 2.50 Å, 1 Ge at 2.55 Å and 1 Na at 3.00 Å", "Ge2": "3 As (1 at 2.47 and 2 at 2.48 Å) and 1 Ge at 2.55 Å [GeAs₃, with angles of 98 and 99°]", "Ge3": "4 As (2 at 2.42 and 2 at 2.44 Å) [GeAs₄ tetrahedron, angles 101 to 115°]", "As1": "3 Ge (2 at 2.44 and 1 at 2.47 Å) and 1 Na at 3.20 Å", "As2 and As3": "3 Ge at 2.42 to 2.50 Å and 2 Na at 3.01 to 3.13 Å"}, "lowest_mixture_of_other_formulas": [{"formula": "Na2Ge3As3", "space_group": "C2/m", "share_of_atoms": 0.571, "formation_energy_eV_per_atom": -0.306, "structure_is_by_analogy": true}, {"formula": "GeAs", "space_group": "C2/m", "share_of_atoms": 0.429, "formation_energy_eV_per_atom": -0.056, "structure_is_from": "the Materials Project"}], "energy_above_that_mixture_meV_per_atom": -6}, "structure": {"cell": {"a": 3.766, "b": 8.429, "c": 10.665}, "sites": [["Na", "2a", 0, 0.1279, 0], ["Ge", "2a", 0, 0.2178, 0.2723], ["Ge", "2a", 0, 0.5045, 0.348], ["Ge", "2b", 0.5, 0.3122, 0.5799], ["As", "2a", 0, 0.254, 0.7172], ["As", "2b", 0.5, 0.1245, 0.4076], ["As", "2b", 0.5, 0.4244, 0.989]], "relaxed_in": "r²SCAN+rVV10", "before_relaxation": {"source": "a calculated one, made by putting other elements into a structure from the Materials Project or the Crystallography Open Database and relaxing it with the learned potential PET-OMat", "space_group": "Pmc2_1", "cell": {"a": 3.827, "b": 8.728, "c": 10.88}, "sites": [["Na", "2a", 0, 0.1322, 0], ["Ge", "2a", 0, 0.2125, 0.2749], ["Ge", "2a", 0, 0.4952, 0.3442], ["Ge", "2b", 0.5, 0.3176, 0.5787], ["As", "2a", 0, 0.265, 0.7166], ["As", "2b", 0.5, 0.1269, 0.4122], ["As", "2b", 0.5, 0.4284, 0.9814]]}}, "notes_on_the_results": {"notes": ["Through its 5 As, Na shares a face with 1 Ge, edges with 2 Na and 1 Ge, and corners with 10 Ge. Through its 2 As, Ge1 shares an edge with 1 Na, and corners with 2 Na and 4 Ge (Ge–As–Ge 98 to 103°). Through its 3 As, Ge2 shares a face with 1 Na, and corners with 2 Na and 6 Ge (Ge–As–Ge 91 to 100°). Through its 4 As, Ge3 shares corners with 6 Na and 8 Ge (Ge–As–Ge 91 to 103°).", "Learned potentials relaxed some other structures of this formula and put them higher, and DFT didn't calculate them, so one may still be lower. The nearest is in space group Pnma, and is estimated to lie about 15 meV per atom higher.", "The relaxed crystal is itself among the listed phases, one built by analogy with a form of NaGe₃P₃.", "No moments survive from a start with parallel spins.", "The band gap is indirect, from the zone-boundary point k = (0, 0.5, 0) to the zone-boundary point k = (0.5, 0, 0). The least direct gap lies at a point near k = (0, 0.05, 0.4). Here k is in the reciprocal axes of the conventional cell.", "At its size, the gap in r²SCAN+rVV10 is typically 20 to 40% too narrow, by our tests, and can be under half the real one."], "on_the_method": {"known_error": "On compounds with a large volume per atom in our tests, it missed measured formation enthalpies by 0.06 eV per atom and volumes by 1.7% on average. Its competing phases and elements may have used any of our builds. Put on one zero, their energies agreed within 0.13 meV per atom in nine of ten, but about one magnetic run in fifty ended in another state."}}, "run_times": {"relaxation_and_ground_state": ["The learned potential PET-MAD, first guess at the structure, which DFT may not use (14 atoms): 10 s on 4 vCPUs (AMD EPYC).", "r²SCAN+rVV10 single point, 2 runs (14 atoms): 60 s (36 k-points, spin-polarised) and 61 s (120 k-points) on 4 vCPUs (Intel Xeon).", "r²SCAN+rVV10 relaxation, 2 runs (14 atoms, 6 steps): 13 s (36 k-points) and 32 s (120 k-points) on 16 vCPUs (Intel Xeon).", "r²SCAN+rVV10 single point with band energies, 2 runs (14 atoms, 36 k-points): 23 s (bands at 71 k-points) and 23 s (bands at 35 k-points) on 16 vCPUs (Intel Xeon).", "r²SCAN+rVV10 single point with band energies, 2 runs (14 atoms, 36 k-points): 41 s (bands at 15 k-points) and 42 s (bands at 17 k-points) on 4 vCPUs (Intel Xeon).", "Together these used 39 vCPU-minutes."]}}